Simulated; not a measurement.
{"formula": "CaI2·8H2O", "space_group": "P-1", "property": "Bader charges", "method": {"name": "r²SCAN+rVV10, with Bader's analysis of the density", "program": "our DFT code", "known_error": "In our tests on over 100 crystals, our DFT code's and VASP's mean charges of an element differed by 0.01 e in the median, and by about 0.3 e at most, in perchlorates, where our DFT code's match a calculation with all the electrons."}, "notes": ["Sites are numbered by element in the order of the structure's list, and are given only where an element's atoms differ by 0.05 e or more.", "A Bader charge is not an oxidation state: in a salt it's usually smaller, and in an alloy it also counts how the atoms share the space.", "Our own script averages the atoms' charges, and gives any maximum of the density on a bond between two like atoms of a non-metal or metalloid to those atoms.", "The values leave out spin–orbit coupling.", "The remaining notes are on the crystal's structure and ground state.", "In a crystal of molecules, the gap in r²SCAN+rVV10 was typically 35 to 45% narrower than by G₀W₀ in our tests.", "With spin–orbit coupling a gap in r²SCAN+rVV10 is usually too narrow, so it needn't be nearer the real one than the gap without."], "caution": "The crystal's structure or ground state is in some doubt; see the notes after the results.", "values": {"mean_charges_e": {"Ca": 1.69, "O": -1.24, "H": 0.6, "I": -0.69}, "charges_of_unlike_sites_e": {"H1": 0.59, "H2": 0.64, "H3": 0.65, "H4": 0.59, "H5": 0.59, "H6": 0.58, "H7": 0.6, "H8": 0.64, "H9": 0.59, "H10": 0.59, "H11": 0.58, "H12": 0.59, "H13": 0.62, "H14": 0.6, "H15": 0.6, "H16": 0.6}, "mean_basin_volumes_Å3": {"Ca": 11.7, "O": 17.7, "H": 2.4, "I": 52.1}}, "structure": {"cell": {"a": 7.078, "b": 8.131, "c": 10.747, "alpha": 83.26, "beta": 83.25, "gamma": 78.21}, "sites": [["Ca", "2i", 0.053, 0.3793, 0.3313], ["O", "2i", -0.0224, 0.3143, 0.7225], ["O", "2i", 0.0439, 0.1142, 0.2474], ["O", "2i", 0.0819, 0.1686, 0.502], ["O", "2i", 0.1388, 0.4242, 0.1098], ["O", "2i", 0.199, 0.5009, 0.4992], ["O", "2i", 0.2573, 0.5627, 0.753], ["O", "2i", 0.2174, 0.2396, 0.9036], ["O", "2i", 0.4075, 0.279, 0.3023], ["H", "2i", 0.0177, 0.8916, 0.8277], ["H", "2i", 0.0612, 0.1969, 0.5892], ["H", "2i", 0.0636, 0.2805, 0.7917], ["H", "2i", 0.1424, 0.7226, 0.2452], ["H", "2i", 0.1562, 0.023, 0.2486], ["H", "2i", 0.1709, 0.5309, 0.0724], ["H", "2i", 0.149, 0.0523, 0.5019], ["H", "2i", 0.1676, 0.3506, 0.0413], ["H", "2i", 0.2495, 0.1183, 0.9285], ["H", "2i", 0.2714, 0.589, 0.4631], ["H", "2i", 0.2433, 0.6099, 0.8336], ["H", "2i", 0.296, 0.4103, 0.536], ["H", "2i", 0.3771, 0.5935, 0.7124], ["H", "2i", 0.3355, 0.2666, 0.8575], ["H", "2i", 0.4506, 0.2408, 0.2191], ["H", "2i", 0.4535, 0.1833, 0.3616], ["I", "2i", 0.2995, 0.808, 0.9904], ["I", "2i", 0.4418, 0.8218, 0.3765]], "relaxed_in": "r²SCAN+rVV10", "starting_structure": "a calculated one from the Materials Project"}, "ground_state": {"method": "r²SCAN+rVV10", "program": "our DFT code", "energy_above_hull_meV_per_atom": 0, "magnetic_order": "none"}, "notes_on_the_results": {"notes": ["The remaining notes are on the crystal's structure and ground state.", "The crystal's relaxation moved far from the starting structure."]}, "run_times": {"this_property": ["Our DFT code, r²SCAN+rVV10 single point with Bader charges (54 atoms, 72 k-points): 50 s on 16 vCPUs (Intel Xeon)."]}}